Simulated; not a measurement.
{"formula": "Na2TiPoO6", "space_group": "R3", "property": "refractive index and optical absorption", "method": {"name": "r²SCAN by independent particles, moved to HSE06's gap, without excitons, local fields, phonons or spin–orbit coupling", "program": "dft", "known_error": "In our tests on 54 crystals with direct gaps over 1.2 eV, it missed the refractive index measured below the gap by 3% on average, while Abbe numbers were about a quarter too high, and absorption near the edge was often only half the measured."}, "notes": ["If p, d or f levels of Po form a band edge, spin–orbit coupling mixes them, which can brighten a weak or forbidden transition, though not one that parity forbids, and can shrink the spread between polarisations.", "The onsets share the error of HSE06's gap. In our tests on 25 oxides of early transition metals to which it gave 2 to 4 eV, HSE06 missed the measured gap, mostly an edge of absorption, by 0.4 eV on average, and was usually too wide.", "Coordinates of k are in the reciprocal axes of the conventional cell.", "The remaining notes are on the crystal's structure and ground state.", "Nearly all the compounds of Po from which the hull is built are copies of like elements' compounds, so a missing competing phase is likelier than usual."], "caution": "The crystal's structure or ground state is in some doubt; see the notes after the results.", "values": {"refractive_index_at_long_wavelengths": 2.08, "electronic_permittivity": 4.32, "refractive_index_at_589_nm": 2.2, "refractive_index_at_589_nm_by_polarisation": {"across c": 2.31, "along c": 1.97}, "birefringence_at_long_wavelengths": 0.257, "birefringence_at_589_nm": 0.34, "abbe_number": 9.5, "onset_of_direct_absorption_at_1_per_μm_eV": 2.89, "onset_above_band_gap_eV": 0.04, "onset_of_direct_absorption_at_10_per_μm_eV": 3.39, "direct_absorption_at_589_nm_per_μm": 0, "efficiency_of_an_ideal_solar_cell_0.5_μm_thick_by_direct_absorption_percent": 5.7}, "structure": {"cell": {"a": 5.364, "c": 15.758}, "sites": [["Na", "3a", 0, 0, 0], ["Na", "3a", 0, 0, 0.2805], ["Ti", "3a", 0, 0, 0.4859], ["Po", "3a", 0, 0, 0.7954], ["O", "9b", 0.0244, 0.3976, 0.0668], ["O", "9b", 0.0585, 0.7212, 0.5439]], "relaxed_in": "r²SCAN", "starting_structure": "a guess, made by putting other elements into another crystal's structure, with its cell estimated from like compounds, by learned potentials and a fit to DFT's volumes"}, "ground_state": {"method": "r²SCAN", "program": "dft", "energy_above_hull_meV_per_atom": 25, "magnetic_order": "none"}, "notes_on_the_results": {"notes": ["Every transition is moved up by 0.95 eV, which makes the least direct gap 2.89 eV, as in HSE06. The band gap in HSE06 is 2.86 eV, and without phonons nothing is absorbed between the two.", "The transition across r²SCAN's least direct gap, at a point near k = (0, 0, 0.22), is weak: its Kane energy 2|p|²/m is 0.76 eV, as a mean over polarisations (1.1 across c and 0.00 along c). That is summed over the 2 transitions within about 0.03 eV of the lowest. The first transition at that point whose mean Kane energy is 1 eV or more lies 0.65 eV higher.", "Some polarisation reaches 1 per μm at 2.89 eV, and at 3.04 eV all of them do, a spread of 0.15 eV. By axis, it is first reached at 2.89 eV across c and 3.04 eV along c.", "Up to 10 eV, the mean ε₂, smoothed by 0.1 eV, has 5 peaks, of which the lowest in energy and the most prominent are 4.9 at 3.9 eV, 2.9 at 6.0 eV, 7.3 at 7.6 eV and 3.8 at 9.3 eV.", "Sunlight (AM1.5G) offers 2.7 mA/cm² above the band gap of 2.86 eV, of which a film 500 nm thick on a mirror, with no reflection at its front, absorbs 2.4. With only the radiative loss of a perfect absorber with that gap, a film's efficiency would be 5.7%.", "The remaining notes are on the crystal's structure and ground state.", "Spin–orbit coupling narrows the gap in r²SCAN little, if at all. In our tests on such compounds of Pb, Bi or Po, that gap was typically 20 to 30% narrower than HSE06's, which may itself be too wide."]}, "run_times": {"this_property": ["HSE06 single point with band energies (10 atoms, 81 k-points, bands at 7 k-points): 62 s on 16 vCPUs (Intel Xeon).", "r²SCAN single point with independent-particle optics, 2 runs (10 atoms, 162 k-points): 29 s (1 k-point for the optics, 20 empty bands) and 22 min (35 empty bands, k·p interpolation between the k-points) on 4 vCPUs (Intel Xeon).", "Together these used 1.8 vCPU-hours."]}}